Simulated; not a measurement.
{"formula": "Rb2GaNp3O12", "space_group": "C2/m", "property": "Mössbauer parameters", "of": {"nucleus": "237Np"}, "method": {"name": "r²SCAN", "program": "dft", "known_error": "In our tests its isomer shifts missed 6 measured ones by 6 mm/s on average, of a range of 92."}, "notes": ["The parameters are for atoms at rest. They are calculated with harder PAW data than usual. Velocities are for the γ ray of 59.54 keV. They are calculated without the U, on the structure and in the magnetic order that r²SCAN+U gave. The coupling is eQVzz, for the ground level's tabulated quadrupole moment Q of +3886 mb (Stone, IAEA, INDC(NDS)-0833, 2021). A site's number counts its element's sites in the structure's order.", "The isomer shift is against NpAl₂, from the density at the nucleus by a straight line that is fitted to the measured shifts of 6 sites. So few sites, of which only one is in a metal, make the known error itself unsure. The one of Np(VI) was missed by 16 mm/s when it was left out of the fit. We haven't compared this nucleus's calculated couplings with measured ones.", "Spin–orbit coupling is left out, which can move the gradients at and beside Np. In our tests it moved some heavy elements' by next to nothing, and Bi's in Bi₂Se₃ by over half.", "The gradients are those of the magnetic state, whose order, uneven filling of the orbitals or slight distortion can give a site a gradient or an asymmetry that the structure's symmetry forbids.", "The remaining notes are on the crystal's structure and ground state.", "The ground state's moments on neptunium are the spins alone, without the orbital moments that spin–orbit coupling brings. The real moments on neptunium, and their order, may be quite different, or they may vanish.", "With spin–orbit coupling a gap in r²SCAN+U is usually too narrow, so it needn't be nearer the real one than the gap without.", "r²SCAN+U can choose the wrong magnetic order, or give one to a crystal that really has none.", "With a U, an order of the f orbitals can distort a crystal far more than it really does."], "caution": "The crystal's structure or ground state is in some doubt; see the notes after the results.", "values": {"sites": {"Np1": {"isomer_shift_mm_per_s": -82, "quadrupole_coupling_mm_per_s": null}, "Np2": {"isomer_shift_mm_per_s": -61, "quadrupole_coupling_mm_per_s": null}}, "mean_isomer_shift_mm_per_s": -68}, "structure": {"cell": {"a": 12.401, "b": 7.786, "c": 7.389, "beta": 120.56}, "sites": [["Rb", "4i", 0.3794, 0, 0.6452], ["Ga", "2a", 0, 0, 0], ["Np", "2c", 0, 0, 0.5], ["Np", "4e", 0.25, 0.25, 0], ["O", "4i", 0.0571, 0, 0.3035], ["O", "4i", 0.3255, 0, 0.0636], ["O", "8j", 0.1226, 0.1816, 0.0591], ["O", "8j", 0.1274, 0.1888, 0.6706]], "relaxed_in": "r²SCAN+U (U = 1 eV on Np)", "starting_structure": "a calculated one from the Alexandria database"}, "ground_state": {"method": "r²SCAN+U", "program": "dft", "energy_above_hull_meV_per_atom": 60, "magnetic_order": "antiferromagnetic"}, "notes_on_the_results": {"notes": ["At Np1 the calculation gives a quadrupole coupling eQVzz of +81.44 mm/s, from Vzz = +41.6 towards a neighbouring O and η = 0.43, with Vzz in 10²¹ V/m².", "At Np2 the calculation gives a quadrupole coupling eQVzz of +69.05 mm/s, from Vzz = +35.3 towards a neighbouring O and η = 0.42, with Vzz in 10²¹ V/m².", "No quadrupole coupling is given as a value, since the f shell may be partly filled, and this calculation can't be relied on for which of its orbitals are filled.", "No hyperfine field is given, since at Np it usually comes mostly from the 5f electrons' orbital moment, which needs spin–orbit coupling.", "The remaining notes are on the crystal's structure and ground state.", "The crystal's relaxation began in space group R-3m with 18 atoms in the primitive cell, and didn't keep that symmetry.", "The electrons with a U may settle in several states, and this is the lowest that a search found in this cell."]}, "run_times": {"this_property": ["r²SCAN single point, 2 runs (18 atoms, spin-polarised): 27 s (36 k-points) and 2.1 min (5×5×5 k-mesh) on 16 vCPUs (Intel Xeon).", "r²SCAN single point with electric field gradients (18 atoms, 5×5×5 k-mesh, spin-polarised, 800 eV cutoff): 3.8 min on 16 vCPUs (Intel Xeon).", "Together these used 1.7 vCPU-hours."]}}